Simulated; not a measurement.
{"formula": "Ba2SrCu2HgO6", "space_group": "P4/mmm", "property": "magnetic ground state among collinear orders", "method": {"name": "r²SCAN+U (U = 3 eV on Cu)", "program": "dft", "known_error": "It can choose the wrong order, or give one to a crystal that really has none, and on three antiferromagnets of divalent Cu in our tests, r²SCAN with a U made the strongest coupling 1.3 to 1.9 times the measured one. Its competing phases and elements may have used any of our builds. Put on one zero, their energies agreed within 0.13 meV per atom in nine of ten, but about one magnetic run in fifty ended in another state."}, "notes": ["The moments are spins alone, and a site's is that within a sphere whose radius is about 0.4 of its atom's shortest bond.", "The values with spin–orbit coupling rest on a further run, with no atom moved and the spins started along c. All the others leave it out.", "In our tests on ten oxides and oxychlorides of divalent Cu, the gap in r²SCAN with a U missed measured ones by 0.4 eV on average, and was from 1.0 too narrow to 0.4 too wide."], "caution": "Some of these results are doubtful; see the notes after them.", "structure": {"cell": {"a": 3.911, "c": 13.006}, "sites": [["Ba", "2g", 0, 0, 0.2761], ["Sr", "1a", 0, 0, 0], ["Cu", "2h", 0.5, 0.5, 0.1308], ["Hg", "1d", 0.5, 0.5, 0.5], ["O", "2h", 0.5, 0.5, 0.3482], ["O", "4i", 0, 0.5, 0.1319]], "relaxed_in": "r²SCAN+U (U = 3 eV on Cu)", "starting_structure": "a calculated one from the Alexandria database"}, "values": {"magnetic_order": "antiferromagnetic", "kind_of_order_is_decided_in_this_method": true, "net_moment_μB_per_formula_unit": 0.0, "site_moments_μB": {"Cu": [0.55, -0.55]}, "with_spin_orbit": {"sizes_of_spin_moments_μB": {"Cu": 0.55}}, "without_it_on_the_same_k_points": {"sizes_of_spin_moments_μB": {"Cu": 0.55}}, "list_of_orders": [{"order": "the ground state's order (spins opposed in all of the Cu–Cu pairs at 3.39 Å, all at 3.91 Å and all at 9.66 Å)", "energy_meV_per_magnetic_atom": -147}, {"order": "spins opposed in all of the Cu–Cu pairs at 3.39 Å, all at 3.91 Å and none at 9.66 Å", "energy_meV_per_magnetic_atom": -147}, {"order": "spins opposed in none of the Cu–Cu pairs at 3.39 Å, all at 3.91 Å and all at 9.66 Å", "energy_meV_per_magnetic_atom": -146}, {"order": "spins opposed in none of the Cu–Cu pairs at 3.39 Å, all at 3.91 Å and none at 9.66 Å", "energy_meV_per_magnetic_atom": -146}, {"order": "parallel spins (0.2 μB on Cu)", "energy_meV_per_magnetic_atom": 0}]}, "ground_state": {"method": "r²SCAN+U", "program": "dft", "energy_above_hull_meV_per_atom": 3}, "notes_on_the_results": {"notes": ["By their coarse meshes of k-points, the list's energies can be several meV off.", "Spins are opposed in all of the Cu–Cu pairs at 3.40 Å and in all at 3.91 Å. The spins form (112) layers 1.3 Å apart, two up and two down. The pairs that O bridges at over 140° are Cu–O–Cu at 3.91 Å (179°), all opposed.", "This is the lowest state found from 14 collinear starts. The list's distances and energies, per Cu, are from rougher runs with fewer k-points, on the structure relaxed from parallel spins. With the two compared states relaxed and with the full k-points, this state lies 151 meV per Cu below parallel spins. The list leaves out further states, from −40 up. In the list, the state at 0 is a metal.", "The electrons with a U may settle in several states, and this is the lowest that a search found in this cell."]}}